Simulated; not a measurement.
{"formula": "Sr3Pd3Cu2", "space_group": "Cmcm", "property": "plasma frequency and Fermi velocity", "method": {"name": "r²SCAN", "program": "The DFT code and BoltzTraP2 26.3.1", "known_error": "In our tests on 28 metals, its plasma frequencies missed the measured ones by 13% in the median and were mostly too high, most of all in the magnets Fe and FeSn, at 1.7 and 2.6 times the measured."}, "notes": ["BoltzTraP2 interpolated the bands from 5008 irreducible k-points. The sums over the Fermi surface are at 300 K, without spin–orbit coupling. The plasma frequency is Drude's, unscreened. All electrons are taken to have one mean free path λ, which isn't calculated. Correlations that make electrons heavier are left out."], "structure": {"cell": {"a": 4.445, "b": 10.929, "c": 15.022}, "sites": [["Sr", "4c", 0, 0.1237, 0.25], ["Sr", "8f", 0, 0.4079, 0.1035], ["Pd", "4c", 0, 0.8197, 0.25], ["Pd", "8f", 0, 0.1201, 0.0394], ["Cu", "8f", 0, 0.2921, 0.5958]], "relaxed_in": "r²SCAN", "starting_structure": "a calculated one from the Alexandria database"}, "values": {"plasma_frequency_eV": 3.15, "rms_fermi_velocity_1e5_m_per_s": 4.53, "resistivity_times_mean_free_path_1e-16_ohm_m2": 23.9, "lowest_plasma_frequency_eV": 2.72, "highest_plasma_frequency_eV": 3.53, "resistivity_times_mean_free_path_along_best_axis_1e-16_ohm_m2": 21.4, "resistivity_times_mean_free_path_along_worst_axis_1e-16_ohm_m2": 27.7}, "ground_state": {"method": "r²SCAN", "program": "dft", "energy_above_hull_meV_per_atom": 64, "magnetic_order": "none"}, "notes_on_the_results": {"notes": ["The plasma frequency is 3.53 eV along c, 3.15 along b and 2.72 along a, with a root mean square of 3.15. On their own k-mesh, these sums have 0.42 states per eV and atom at the Fermi level.", "The resistivity times λ is 21.4 × 10⁻¹⁶ Ω m² along c, 23.5 along b and 27.7 along a, with a harmonic mean of 23.9."]}, "run_times": {"this_property": ["r²SCAN single point with band energies, 21 runs (16 atoms, 180 k-points): from 37 s (bands at 60 k-points) to 1.9 min (bands at 320 k-points) on 16 vCPUs (Intel Xeon), summing to 27 min.", "BoltzTraP2, band interpolation and Boltzmann transport, 5 runs (16 atoms, 7 bands): from 3 s (60 irreducible k-points) to 16 s (1,872 irreducible k-points) on 4 vCPUs (AMD EPYC), summing to 31 s.", "BoltzTraP2, band interpolation and Boltzmann transport (16 atoms, 7 bands, 5,008 irreducible k-points): 2.6 min on 32 vCPUs (AMD EPYC).", "Together these used 8.7 vCPU-hours."]}}